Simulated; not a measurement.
{"formula": "CaYAg2Ga4", "space_group": "Amm2", "property": "optical response and colour of a metal", "method": {"name": "r²SCAN", "program": "dft", "known_error": "In our tests on 21 metals, its reflectance near 633 nm missed the measured one by 4 percentage points in the median, but by 19 to 28 in copper, TiN and AuAl₂, and in an earlier test by 38 in VN."}, "notes": ["The spectrum is that of independent particles, without local fields or spin–orbit coupling. The free electrons' damping isn't calculated, but taken as 0.1 eV. The transitions between bands are smeared by 0.1 eV, and their lifetimes, which would smooth peaks and dips, are left out.", "A reflectance is a flat surface's at normal incidence, and the colour is that of its mirror reflection in daylight. They and ε are means over polarisations. The film is free-standing and has that mean ε, and the sunlight is AM1.5G. The sphere is far smaller than the wavelength, and a value for a range is a mean over photon energy.", "r²SCAN puts the filled d bands of Ag too high, so any transitions from them begin too low, in a true metal by some tenths of an eV.", "The lowest plasmon is taken as the first energy at which ε₁ rises through zero with an ε₂ under 2, or under 5 if that zero is sharp. The strongest peak of energy loss can lie far higher. Over 8 eV ε₁ often grazes zero, so the plasmon can be many eV wide, and another zero could have counted. Its energy hasn't been tested against measurement."], "values": {"unscreened_plasma_energy_of_free_electrons_eV": 3.79, "least_unscreened_plasma_energy_over_polarisations_eV": 3.5, "polarisation_of_plasmon_and_onset": "along c", "lowest_plasmon_eV": 13.36, "interband_onset_eV": null, "reflectance_percent": {"450 nm": 52, "550 nm": 56, "633 nm": 59, "650 nm": 60}, "permittivity_at_633_nm": {"ε1": -3.0, "ε2": 20}, "interband_ε2": {"0.5 eV": 54, "0.75 eV": 54, "1 eV": 33, "1.25 eV": 31, "1.5 eV": 29, "2 eV": 20, "3 eV": 14, "5 eV": 6.0}, "plasmonic_quality_−ε1/ε2_at_633_nm": 0.15, "colour_CIELAB": {"L*": 80, "a*": 0, "b*": 3, "C*": 3}, "sunlight_absorbed_by_an_opaque_piece_percent": 40, "daylight_through_a_10_nm_film_percent": 24, "width_of_hyperbolic_range_eV": 0.0, "absorption_of_a_small_sphere_in_water_um2_per_um3": {"400 to 700 nm": 15, "700 to 1350 nm": 4.5}, "mean_interband_ε2_from_800_to_2500_nm": 39}, "structure": {"cell": {"a": 6.636, "b": 4.552, "c": 10.376}, "sites": [["Ca", "2a", 0, 0, 0], ["Y", "2b", 0.5, 0, 0.1906], ["Ag", "2a", 0, 0, 0.2953], ["Ag", "2b", 0.5, 0, 0.8936], ["Ga", "4c", 0.196, 0, 0.7116], ["Ga", "4c", 0.3073, 0, 0.4748]], "relaxed_in": "r²SCAN", "starting_structure": "a calculated one from the Open Quantum Materials Database"}, "ground_state": {"method": "r²SCAN", "program": "dft", "energy_above_hull_meV_per_atom": 48, "magnetic_order": "none"}, "notes_on_the_results": {"notes": ["The free electrons' plasma energy is 3.79 eV (3.5 along a, 3.8 along b and 4.1 along c). The plasmon is given for light polarised along c, where the crystal conducts best. That polarisation's ε₁ first rises through zero at 0.59 eV, but with an ε₂ of 68 that is too damped to count as a plasmon. The lowest zero that is sharp, or has little loss, is the plasmon at 13.36 eV.", "For light polarised along c, the ε₂ of the transitions between bands is already over 1 at 0.3 eV, the lowest energy that is looked at, so no onset is given. A clear window, in which it stays under 1 just above the plasmon, is looked for only where the plasmon lies under 5 eV.", "At 633 nm, by axis, ε is −7.5 + 19i along a, 8.2 + 23i along b and −9.6 + 20i along c. Depending on the polarisation, it reflects 62% along a, 52% along b and 64% along c, a contrast of 13 points by the unrounded values.", "The absorption of a small sphere of it in water has no strong, clear peak between 0.5 and 5 eV, but rises to 89 μm² per μm³ by 5 eV. The sphere's plasmon needs ε₁ near −3.5 and a small ε₂.", "From 0.87 eV to 3.43 eV, ε₁ is negative for one polarisation and positive for another, and that is the widest of several such stretches. But to count as hyperbolic it has to be larger in size than ε₂ in both, and no such range is 0.05 eV wide. Within that stretch it comes nearest at 1.84 eV, where ε is −8.9 + 21i along a, 9.7 + 20i along b and −12 + 23i along c."]}, "run_times": {"this_property": ["r²SCAN single point with independent-particle optics (8 atoms, 480 k-points, 240-point k-mesh for the optics, 113 bands, k·p interpolation between the k-points): 2.5 min on 4 vCPUs (AMD EPYC)."]}}